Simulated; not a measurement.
{"material": "A free film of antipolar orthorhombic (Pbca) HfO2 with (100) faces, 6 layers of cations thick, at its crystal's own lattice, with 2 × (NH3 taken up) on each face of the cell", "series": ["A free film of antipolar orthorhombic (Pbca) HfO2 with (100) faces, 6 layers of cations thick, at its crystal's own lattice, with both faces ended alike. What changes is the ending.", "A free film of HfO2 with faces that come from the fluorite cube's {100}, 6 layers of cations thick, at its crystal's own lattice, with 2 × (NH3 taken up) on each face of the cell. What changes is the phase and its face.", "A free film of antipolar orthorhombic (Pbca) HfO2 with (100) faces, 6 layers of cations thick, at its crystal's own lattice, with n × (NH3 taken up) on each face of the cell. What changes is the number n.", "A free film of a compound in the phase antipolar orthorhombic (Pbca) with (100) faces, 6 layers of cations thick, at its crystal's own lattice, with 2 × (NH3 taken up) on each face of the cell. What changes is the compound."], "method": "Plane-wave PAW DFT in VASP 6.6.1, with static nuclei and a 600 eV cutoff, on a neutral periodic film of Hf12O24H12N4 with 14 Å of vacuum and a dipole correction. It was cut from the crystal's r²SCAN+rVV10 structure (indexed on a cell of 9.976, 5.215 and 5.042 Å at 90.0°, 90.0° and 90.0°), with a face of 5.042 × 5.215 Å at 90.0°. Energies are on a 2×2 k-mesh that is shifted off Γ. Levels are on a 2×2 one with Γ, which can miss a band's edge, and so are HSE06's energies, as differences from r²SCAN+rVV10's. One-shot HSE06 is HSE06's energy and levels on r²SCAN+rVV10's orbitals, without self-consistency. There is no vibrational energy, substrate or electrode. The learned potential PET-MAD, with an electrostatic term of ours, relaxed 866 arrangements of a face on 2 cuts of the crystal, with the inside held, and then 51 whole films. It also relaxed 3 starts made from the forms that like films take at another thickness or strain, in a smaller cell or in a like compound. This film comes from such a start. With steps from PET-MAD, r²SCAN+rVV10 relaxed 5 structures, and this is the lowest that keeps the phase. The others ended +0.31, +0.62, +0.67 and +0.72 eV from it. No larger cell was searched, and no other phase unless this film or a like one fell into it. Every atom was free, with no symmetry. The other functionals' values are single points on that structure and on its crystal's. By our own marks, a film keeps its phase if at most a twentieth of its middle layers' bonds break, as few are new, and as vectors they lie within 0.35 Å of the crystal's on average. A bond that moves by over 1.2 Å counts as broken.", "known_errors": ["r²SCAN+rVV10's adsorption energies of water, with no vibrations, against 10 heats measured on oxides' powders: 39% off on average (our mark is 25%), and 10 are too large in size; the changes between them are 59% off (mark 50%), and 26 of 33 go the right way. This missed our marks.", "r²SCAN+rVV10's adsorption energies of water and ammonia, with no vibrations, against 6 from thermal desorption off single faces of TiO2 and MgO: 24% off on average (our mark is 25%), and 5 are too large in size; the changes between them are 40% off (mark 50%), and 6 of 6 go the right way. This met our marks.", "r²SCAN+rVV10's surface energies with water, against 7 measured on powders: 62% off on average (our mark is 25%), and 0 are too large in size; the changes between them are 92% off (mark 50%), and 13 of 17 go the right way. This missed our marks.", "The crystals' ionisation energies in HSE06, one-shot or self-consistent, against 9 from photoemission on oxides and GaN: 7% off on average (our mark is 10%), and 3 are too large in size; the changes between them are 71% off (mark 50%), and 24 of 27 go the right way. This missed our marks.", "A search with twice the effort, from another seed, found a lower form, by over 0.02 J/m², in 3 of 34 films with an ending or moved ions that keep their phase. The largest gain was 0.09 J/m², or 8% of their mean surface energy.", "The records give the forms so found, but a film with no such start may have missed as much.", "With hydrogen on the faces, the levels depend on which of several nearly tied arrangements is lowest. In 33 of our first 94 watered films with several forms, those within 0.1 eV of each other differed by over 0.5 eV in the vacuum's step, and by up to 1.9 eV, or 30% of an ionisation energy.", "In PBEsol, Quantum ESPRESSO's energies for each area differ from VASP's by 1.1% on average, in 82 of our bare films.", "On average over the 348 of our bare HfO2 films that had both, one-shot HSE06 differs from self-consistent HSE06 by 0.3% in the energy for each area, +0.05 eV (+0.6%) in the ionisation energy and +0.13 eV (+2.5%) in the gap.", "Another code, our DFT code, with its own PAW files, puts the polar, antipolar and tetragonal crystals' r²SCAN+rVV10 energies over the monoclinic's within 2.1 meV per cation of VASP's, and within 3.5%."], "doubts": ["Some of these results are doubtful; see the notes after them."], "thickness_at_the_crystal's_density_nm": 1.5, "r²SCAN+rVV10_phase": "Of the 40 bonds that its middle has as cut, it has broken 0, and it has made 0 new. As vectors they lie 0.02 Å from the crystal's. The coordination there is 6.9. So it keeps its phase.", "energies": {"about": "The film's energy over that of its crystal and the gases, for the area of its two faces, so it's their mean. The cell takes up 4 NH3, as free molecules at 0 K.", "surface_energy_J_per_m2": {"r²SCAN+rVV10": 0.558, "r²SCAN": 0.546, "PBEsol": 0.373, "LDA": 0.067, "one-shot HSE06": 0.648, "HSE06": 0.639, "spread_as_percent_of_the_main_value": 104}, "the_compound's_usual_phase": "monoclinic (P2₁/c)", "the_film's_energy_over_that_phase's_crystal_and_the_gases_meV_per_cation": {"r²SCAN+rVV10": 176.5, "r²SCAN": 193.4, "PBEsol": 144.4, "LDA": 47.3, "one-shot HSE06": 234.1, "HSE06": 232.5}, "its_own_crystal's_part_of_that_meV_per_cation": {"r²SCAN+rVV10": 24.0, "r²SCAN": 44.1, "PBEsol": 42.3, "LDA": 28.9, "one-shot HSE06": 56.9, "HSE06": 57.8}, "coverage": "7.61 × (NH3 taken up) per nm²", "energy_of_the_change_from_the_bare_film_eV": {"for": "each (NH3 taken up)", "r²SCAN+rVV10": -1.488, "r²SCAN": -1.285, "PBEsol": -1.292, "LDA": -1.724, "one-shot HSE06": -1.075, "HSE06": -1.077, "methods_agree_on_the_sign": "yes"}}, "r²SCAN+rVV10_stress": {"about": "The film's stress beyond its crystal's, as the mean of its two faces. It's positive where a face would shrink, and x is along the cell's first axis.", "surface_stress_N_per_m": {"xx": -1.85, "yy": -0.83, "xy": 0.0}}, "levels_eV": {"the_top's_vacuum_over_the_bottom's": {"r²SCAN+rVV10": -0.01, "r²SCAN": -0.01, "PBEsol": 0.0, "LDA": 0.0, "HSE06": -0.01}, "about_the_edges": "Against the vacuum beside each face. The film's own edges are its last filled and first empty levels, wherever in the film they lie. The crystal's edges are those of the bulk, placed by the mean potential at the middle layers' cations, so they leave out surface states and confinement.", "the_film's_own_edges": {"r²SCAN+rVV10": {"top": {"ionisation_energy": 4.59, "electron_affinity": 0.44}, "bottom": {"ionisation_energy": 4.6, "electron_affinity": 0.44}, "gap": 4.15}, "one-shot HSE06": {"top": {"ionisation_energy": 5.34, "electron_affinity": 0.56}, "bottom": {"ionisation_energy": 5.34, "electron_affinity": 0.57}, "gap": 4.77}, "HSE06": {"top": {"ionisation_energy": 5.25, "electron_affinity": 0.57}, "bottom": {"ionisation_energy": 5.25, "electron_affinity": 0.58}, "gap": 4.67}}, "the_crystal's_edges": {"r²SCAN+rVV10": {"top": {"ionisation_energy": 4.63, "electron_affinity": -0.3}, "bottom": {"ionisation_energy": 4.63, "electron_affinity": -0.29}, "gap": 4.92}, "one-shot HSE06": {"top": {"ionisation_energy": 5.39, "electron_affinity": -0.79}, "bottom": {"ionisation_energy": 5.39, "electron_affinity": -0.79}, "gap": 6.18}, "HSE06": {"top": {"ionisation_energy": 5.3, "electron_affinity": -0.79}, "bottom": {"ionisation_energy": 5.31, "electron_affinity": -0.78}, "gap": 6.09}}, "change_in_the_crystal's_ionisation_energy_from_the_bare_film_as_the_faces'_mean": {"r²SCAN+rVV10": -3.35, "one-shot HSE06": -3.35, "HSE06": -3.43, "methods_agree_on_the_sign": "yes"}}, "r²SCAN+rVV10_structure": {"about": "Coordinations are Hoppe's effective ones, with their weighted bond lengths. An anion's charge is Bader's, with its hydrogens'. A face's anions are those down to 1.2 Å under its outer layer of cations.", "space_group_within_0.05_A": "P2_1/c", "its_cut_leaves_two_like_faces": true, "the_crystal": {"coordination": 6.9, "bond_A": 2.132, "bader_charge_e": 2.66, "anions": ["8 O on 3 cations at 2.10 Å, -1.32 e", "8 O on 4 cations at 2.17 Å, -1.34 e"]}, "layers_of_cations_from_the_top": {"coordination": [6.7, 6.9, 6.9, 6.9, 6.9, 6.7], "bond_A": [2.14, 2.129, 2.133, 2.133, 2.129, 2.14], "bader_charge_e": [2.6, 2.65, 2.66, 2.66, 2.65, 2.6]}, "spacings_between_them_A": [2.266, 2.689, 2.296, 2.689, 2.266], "their_changes_from_the_crystal's_percent": [-1.5, 0.0, -0.2, 0.0, -1.5], "each_face's_anions_and_any_foreign_ones_inside": {"top": ["2 NH3 on 1 cation at 2.32 Å, +0.04 e", "2 O on 2 cations at 2.05 Å, -1.30 e", "2 O on 4 cations at 2.20 Å, -1.35 e"], "bottom": ["2 NH3 on 1 cation at 2.32 Å, +0.04 e", "2 O on 2 cations at 2.05 Å, -1.30 e", "2 O on 4 cations at 2.20 Å, -1.35 e"]}, "cell_A": [[5.042, 0.0, 0.0], [0.0, 5.215, 0.0], [0.0, 0.0, 31.8]], "fractional_positions": {"H": "0.6755 0.9739 0.7796; 0.1752 0.5289 0.7796; 0.5692 0.7028 0.7562; 0.0692 0.8000 0.7561; 0.4017 0.9832 0.7504; 0.9015 0.5196 0.7503; 0.5982 0.0193 0.2496; 0.0982 0.4828 0.2496; 0.9306 0.2024 0.2439; 0.4306 0.2997 0.2438; 0.3243 0.0286 0.2204; 0.8244 0.4735 0.2204", "N": "0.5850 0.8974 0.7541; 0.0849 0.6054 0.7541; 0.4149 0.1051 0.2459; 0.9149 0.3971 0.2459", "O": "0.6072 0.3711 0.7226; 0.1073 0.1314 0.7226; 0.4999 0.7695 0.6653; 0.9999 0.7331 0.6653; 0.4996 0.2445 0.6475; 0.9996 0.2581 0.6475; 0.3714 0.6257 0.5912; 0.8713 0.8768 0.5912; 0.3688 0.1240 0.5654; 0.8688 0.3784 0.5654; 0.0020 0.7629 0.5074; 0.5020 0.7394 0.5074; 0.4978 0.2629 0.4926; 0.9978 0.2394 0.4926; 0.1311 0.6239 0.4346; 0.6311 0.8783 0.4346; 0.6285 0.3766 0.4088; 0.1285 0.1256 0.4088; 0.5003 0.7579 0.3525; 0.0003 0.7443 0.3525; 0.9999 0.2694 0.3347; 0.4999 0.2329 0.3347; 0.8925 0.8710 0.2774; 0.3926 0.6313 0.2774", "Hf": "0.7593 0.0577 0.6919; 0.2593 0.4449 0.6919; 0.2459 0.9603 0.6207; 0.7459 0.5422 0.6207; 0.2443 0.4644 0.5361; 0.7444 0.0379 0.5361; 0.7555 0.5379 0.4639; 0.2555 0.9644 0.4639; 0.2540 0.4602 0.3793; 0.7540 0.0422 0.3793; 0.2406 0.9447 0.3081; 0.7406 0.5576 0.3081"}}, "notes_on_the_results": {"doubts": ["The first empty level of the film lies so near the vacuum's that it may be a state of the vacuum.", "The bare film that its change counts from is only metastable, 0.37 J/m² over one that has left the phase, in r²SCAN+rVV10."]}, "run_times": ["a crystal's r²SCAN+rVV10 relaxation in VASP, with steps from PET-MAD, 2 runs (12 to 24 atoms): 473 to 482 s each on 16 vCPUs (AMD EPYC).", "a search of the faces with the learned potential PET-MAD, 7 runs (36 to 52 atoms): 131 to 315 s each on 16 vCPUs (AMD EPYC, Intel Xeon).", "a film's r²SCAN+rVV10 relaxation in VASP, with steps from PET-MAD, 12 runs (36 to 52 atoms): 342 to 1,116 s each on 16 vCPUs (AMD EPYC, Intel Xeon).", "relaxations with the learned potential PET-MAD, 10 runs (36 to 52 atoms): 30 to 121 s each on 8 vCPUs (AMD EPYC, Intel Xeon).", "a film's single points in VASP, in r²SCAN+rVV10, r²SCAN, PBEsol and the LDA, with Bader's charges by critic2, 2 runs (36 to 52 atoms): 494 to 720 s each on 16 vCPUs (AMD EPYC, Intel Xeon).", "a film's one-shot HSE06 single point in VASP, after one in r²SCAN+rVV10, 2 runs (36 to 52 atoms): 306 to 518 s each on 16 vCPUs (AMD EPYC).", "a film's HSE06 single point in VASP, after one in r²SCAN+rVV10, 2 runs (36 to 52 atoms): 1,150 to 1,917 s each on 32 vCPUs (AMD EPYC, Intel Xeon).", "a crystal's single points in VASP, in r²SCAN+rVV10, r²SCAN, PBEsol and the LDA, with Bader's charges by critic2 (24 atoms): 301 s on 8 vCPUs (AMD EPYC).", "a crystal's one-shot HSE06 single point in VASP, after one in r²SCAN+rVV10, 2 runs (24 atoms): 127 to 238 s each on 16 vCPUs (AMD EPYC, Intel Xeon).", "a crystal's HSE06 single point in VASP, after one in r²SCAN+rVV10, 3 runs (12 to 24 atoms): 583 to 3,796 s each on 32 vCPUs (AMD EPYC).", "a crystal's single points in VASP, in r²SCAN+rVV10, r²SCAN, PBEsol and the LDA, with Bader's charges by critic2, 2 runs (12 to 24 atoms): 176 to 325 s each on 16 vCPUs (AMD EPYC).", "a crystal's one-shot HSE06 single point in VASP, after one in r²SCAN+rVV10 (12 atoms): 135 s on 8 vCPUs (AMD EPYC).", "a molecule's r²SCAN+rVV10 relaxation in VASP, and its single points in the other functionals (4 atoms): 344 s on 16 vCPUs (Intel Xeon)."]}